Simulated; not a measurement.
{"layers_of": "dmbd", "formula": "C6H10", "series": "Only the coverage changes.", "abbreviations": {"dmbd": "2,3-dimethylbutadiene, C6H10"}, "face": "CsCl-type RuSi(110)", "about": "Part of a network of reactions for the thermal atomic layer deposition of RuSi on itself. The slab was cut from the crystal at rev-vdW-DF2's lattice (a = 2.931 Å), and is 6.3 Å thick, with its lowest 50% of atoms held and Ru and Si outermost. In rev-vdW-DF2 it had the lowest surface energy of 8 endings of 5 low-index faces that aren't polar, each in its smallest cell, at chemical potentials midway between those of the film's equilibria with its two neighbouring solids. In rev-vdW-DF2's tests of this slab with Cl, CO and an adatom, a finer k-mesh than the energies' moved an energy of adsorption by up to 0.03 eV (1.5%), a wider cell (where the site was the same) by 0.02 eV (1.1%), and more held layers by 0.04 eV (2.2%), where the percentages are of those energies' mean size. The film is taken to be this form of the crystal, though it may grow in another, or be amorphous.", "method": "Plane-wave PAW DFT in our DFT code. rev-vdW-DF2 made the structures and vibrations, from starts that learned potentials proposed, and r²SCAN+rVV10, optB88-vdW and RPBE are single points on those structures. optB88-vdW is close kin to rev-vdW-DF2, so their agreement shows little. RPBE has no dispersion, so it binds large fragments too weakly, to the slab and to each other. A star marks what is adsorbed. Energies are electronic, with no zero-point energy unless they say so. PET-MAD ran with D3 dispersion. The slab is Ru32Si32, with its lowest 32 atoms held, in a cell of 0.97 nm² by 25 Å, with a dipole correction. Its k-mesh is 2×2 shifted for structures and 3×3 for energies, which are extrapolated from a Gaussian smearing of 0.2 eV. Each energy had a search for lower electronic states. rev-vdW-DF2's also tested for a magnet, and the other methods have spin only where it found one. Each layer is the lowest that was found with every copy whole and touching the slab, and with no atom of the slab over about 1.8 Å from its site. It has to repeat with the cell, so an order that doesn't fit is missed. Copies may not come within bonding distance, of about 1.25 single bonds, except by metal, Si or B atoms, or as bare P. Nothing here tests a layer against breaking up, or against a compound of the film. The cell holds only a few copies, and some counts can't pack evenly in it. So where the binding jumps, and by how much, depends on the cell as well as on the ligand. ", "known_errors": ["Against 9 binding energies of H, O and small molecules on Ru, Rh and Ir, derived from measurements, the mean absolute error was 0.33 eV (29% of the mean size) in rev-vdW-DF2, 0.49 (43%) in r²SCAN+rVV10, 0.33 (29%) in optB88-vdW and 0.29 (25%) in RPBE. In rev-vdW-DF2, all of them were too strong. RPBE's error is mostly that of NH₃ and two alkanes, which it binds too weakly or not at all. In rev-vdW-DF2, 7 differences between them of over 0.2 eV (0.61 on average) were 25% off, and 100% had the right sign. So rev-vdW-DF2 missed our pass mark (0.2 eV and 25%, with differences under 50% off and 85% right in sign). Trends between faces are barely tested. No measured case had a halogen, a precursor or a large ligand, or was on Mo or a compound.", "Against the 7 densest layers seen in vacuum on Ru and Rh, the mean absolute error was 0.10 of a layer (17% of the mean size) in rev-vdW-DF2, 0.14 (23%) in r²SCAN+rVV10, 0.10 (17%) in optB88-vdW and 0.08 (14%) in RPBE. Ours end where one more molecule binds by under 30 kT, partly at assumed temperatures, and Cl's and Br's were 56% and 31% too dense in rev-vdW-DF2, though slow sticking may limit the measured ones. Against 2 measured falls of binding with coverage on Ru, the mean absolute error was 0.18 eV (41% of the mean size) in rev-vdW-DF2, 0.15 (34%) in r²SCAN+rVV10, 0.18 (40%) in optB88-vdW and 0.07 (16%) in RPBE. So rev-vdW-DF2 met our pass mark (20% in the layers, and 0.2 eV and 50% in the falls). No measured case was of a large ligand, or on Mo or a compound.", "For 42 random fragments and faces, a search twice as long from another seed differed by 0.010 eV a copy on average over 216 counts (4% of their mean change with coverage), and 0.24 at worst, where no atom of the slab had moved by over 0.8 Å. Where one had, it was 0.037 eV a copy on average over 69 counts (11% of their mean change with coverage), and 0.23 at worst.", "In 54 random cases with no spin in the narrower cells, VASP's r²SCAN+rVV10 gave the changes in a copy's mean energy with coverage within 0.011 eV of this program's on average (2.4% of their mean size), and 0.05 eV at worst."], "search": "At each count the learned potential PET-MAD began 80 to 96 relaxations, of ordered and random arrangements and of changes to the lowest. Another learned potential also ranked the lowest, with short anneals. DFT relaxed up to 4 of each count, and a lower one may exist.", "reaction": "dmbd(g) → dmbd*", "how_to_read": "A further copy's energy is the mean for those added since the row before. Structures have z from the clean slab's highest atom, and leave out H. Distances between copies leave out H.", "clean_face_in_rev-vdW-DF2": {"sides_Å": [[10.15, 0.0], [-3.38, 9.57]], "repeats_of_its_smallest_cell": 8, "work_function_eV": 5.14, "highest_atoms_Å": "Si 6.77 5.98 -2.09; Si 1.69 5.98 -2.09; Si 5.08 3.59 -2.09; Si 8.46 1.20 -2.09; Si 0.00 3.59 -2.09; Si 3.38 1.20 -2.09; Si 3.38 8.38 -2.09; Si -1.69 8.37 -2.09; Ru 4.23 5.98 -2.18; Ru -0.85 5.98 -2.18; Ru 2.54 3.59 -2.18; Ru 5.92 1.20 -2.18; Ru 7.61 3.59 -2.18; Ru 0.85 1.20 -2.18; Ru 0.85 8.37 -2.18; Ru 5.92 8.37 -2.18; Si 5.08 7.18 0.00; Si 0.00 7.18 0.00; Si 3.39 4.79 0.00; Si 6.77 2.39 0.00; Si -1.69 4.79 0.00; Si 1.69 2.39 0.00; Si 5.08 0.00 0.00; Si 0.00 0.00 0.00; Ru 5.92 4.79 -0.15; Ru 0.85 4.79 -0.15; Ru 4.23 2.39 -0.15; Ru 7.62 0.00 -0.15; Ru -0.85 2.39 -0.15; Ru 2.54 0.00 -0.15; Ru 2.54 7.18 -0.15; Ru -2.54 7.18 -0.15"}, "layers": [{"copies": 1, "per_nm²": 1.0, "each_further_copy_eV": {"rev-vdW-DF2": -1.52, "r²SCAN+rVV10": -1.64, "optB88-vdW": -1.41, "RPBE": 0.1, "range": "1.74 eV, 149% of their mean size (0.23 eV without RPBE)", "signs": "differ, but only by RPBE's"}, "in_rev-vdW-DF2": {"copies_by_their_bonds": {"C to 1 Ru (×4)": 1}, "bonds_to_the_slab_Å": {"C–Ru": "2.25 to 2.38"}, "mean_bader_charge_e": -0.22, "work_function_eV": 4.18, "largest_move_of_a_slab_atom_Å": 0.21, "structure_Å": "C 0.28 5.14 2.21; C 1.70 5.06 2.28; C 2.27 3.82 2.94; C 2.56 6.29 2.28; C 2.01 7.59 2.21; C 3.92 6.15 2.94"}}, {"copies": 2, "per_nm²": 2.1, "each_further_copy_eV": {"rev-vdW-DF2": -0.69, "r²SCAN+rVV10": -0.75, "optB88-vdW": -0.85, "RPBE": 0.89, "range": "1.74 eV, 219% of their mean size (0.16 eV without RPBE)", "signs": "differ, but only by RPBE's"}, "mean_of_all_copies_eV": {"rev-vdW-DF2": -1.1, "r²SCAN+rVV10": -1.19, "optB88-vdW": -1.13, "RPBE": 0.5}, "in_rev-vdW-DF2": {"copies_by_their_bonds": {"C to 1 Ru; C to 1 Si": 1, "C to 1 Ru (×4)": 1}, "bonds_to_the_slab_Å": {"C–Ru": "2.23 to 2.37", "C–Si": "1.95"}, "to_the_nearest_other_copy_Å": "3.33", "mean_bader_charge_e": -0.54, "work_function_eV": 3.99, "largest_move_of_a_slab_atom_Å": 0.62, "structure_Å": "C 1.53 9.80 2.54; C 2.03 8.54 3.15; C 1.05 7.86 4.07; C 3.32 8.15 2.90; C 4.25 9.05 2.18; C 3.96 6.94 3.54; C 8.74 2.92 2.20; C 10.13 2.68 2.28; C 10.61 1.43 2.99; C 11.10 3.83 2.24; C 10.66 5.17 2.19; C 12.46 3.57 2.85"}}, {"copies": 3, "per_nm²": 3.1, "each_further_copy_eV": {"rev-vdW-DF2": 0.01, "r²SCAN+rVV10": -0.02, "optB88-vdW": -0.07, "RPBE": 1.82, "range": "1.89 eV, 394% of their mean size (0.08 eV without RPBE)", "signs": "differ, but only by RPBE's"}, "mean_of_all_copies_eV": {"rev-vdW-DF2": -0.73, "r²SCAN+rVV10": -0.8, "optB88-vdW": -0.78, "RPBE": 0.94}, "in_rev-vdW-DF2": {"copies_by_their_bonds": {"C to 1 Ru; C to 1 Si": 1, "C to 1 Ru (×4)": 1, "C to 1 Ru (×2)": 1}, "bonds_to_the_slab_Å": {"C–Ru": "2.22 to 2.45", "C–Si": "1.96"}, "to_the_nearest_other_copy_Å": "3.23 to 3.33", "mean_bader_charge_e": -0.5, "work_function_eV": 3.93, "largest_move_of_a_slab_atom_Å": 0.56, "structure_Å": "C 1.33 9.75 2.47; C 2.01 8.69 3.27; C 1.16 7.97 4.27; C 3.35 8.52 3.11; C 4.11 9.45 2.26; C 4.14 7.59 4.00; C -1.27 2.91 2.20; C 0.13 2.79 2.27; C 0.73 1.57 2.94; C 1.00 4.01 2.22; C 0.44 5.31 2.14; C 2.36 3.90 2.88; C 5.53 4.91 2.14; C 6.61 5.11 3.13; C 6.64 4.05 4.22; C 7.41 6.21 3.22; C 7.46 7.35 2.24; C 8.18 6.43 4.51"}}, {"copies": 4, "per_nm²": 4.1, "each_further_copy_eV": {"rev-vdW-DF2": 1.37, "r²SCAN+rVV10": 1.28, "optB88-vdW": 1.31, "RPBE": 3.83, "range": "2.55 eV, 131% of their mean size (0.09 eV without RPBE)", "signs": "agree"}, "mean_of_all_copies_eV": {"rev-vdW-DF2": -0.21, "r²SCAN+rVV10": -0.28, "optB88-vdW": -0.26, "RPBE": 1.66}, "in_rev-vdW-DF2": {"copies_by_their_bonds": {"C to 1 Ru (×2)": 4}, "bonds_to_the_slab_Å": {"C–Ru": "2.23 to 2.33"}, "to_the_nearest_other_copy_Å": "3.24", "mean_bader_charge_e": -0.37, "work_function_eV": 3.93, "largest_move_of_a_slab_atom_Å": 0.16, "structure_Å": "C 0.92 4.63 2.18; C 1.91 5.13 3.12; C 2.39 4.21 4.21; C 2.29 6.45 3.14; C 1.74 7.42 2.19; C 3.11 6.94 4.31; C 4.30 9.41 2.18; C 5.30 9.91 3.12; C 5.77 8.99 4.21; C 5.67 11.24 3.14; C 5.12 12.21 2.19; C 6.49 11.73 4.31; C 7.79 7.17 2.18; C 7.64 6.06 3.12; C 8.67 5.92 4.22; C 6.52 5.26 3.14; C 5.42 5.46 2.18; C 6.33 4.32 4.31; C 1.02 11.95 2.18; C 0.88 10.84 3.12; C 1.90 10.70 4.21; C -0.24 10.05 3.14; C -1.34 10.24 2.18; C -0.43 9.11 4.31"}}], "denser_layers": "With 5 copies PET-MAD's relaxations left no such layer: two copies came within bonding distance (60 starts); a copy rose out of contact with the slab (4 starts). DFT didn't try that count. Beyond 3 in the cell further copies are unbound against dmbd(g) in every method, so those rows are forced packings. A real layer may saturate well before that.", "whether_the_methods_agree_on_further_copies": {"margin_eV": 0.05, "on_each_member's_sign": {"agree": 1, "disagree": 3}, "on_each_pair's_order": {"agree": 6, "disagree": 0}}, "run_times": ["a search for a fragment's layers with the learned potential PET-MAD (144 atoms): 4,571 s on 16 vCPUs (AMD EPYC).", "anneals by molecular dynamics, and relaxations with a learned potential, and not DFT, 4 runs (80 to 128 atoms): 26 to 92 s each on one shared H100.", "relaxations with a learned potential, and not DFT, 4 runs (80 to 128 atoms): 1 to 3 s each on one shared H100.", "rev-vdW-DF2 relaxation of a slab in our DFT code, 16 runs (64 to 128 atoms): 22 to 1,165 s each on 16 vCPUs (AMD EPYC, Intel Xeon).", "rev-vdW-DF2 single point on a slab in our DFT code, with a search for lower electronic states, 6 runs (64 to 128 atoms): 13 to 465 s each on 16 vCPUs (AMD EPYC, Intel Xeon).", "r²SCAN+rVV10 single point on a slab in our DFT code, with a search for lower electronic states, 5 runs (64 to 128 atoms): 71 to 160 s each on 16 vCPUs (AMD EPYC, Intel Xeon).", "optB88-vdW single point on a slab in our DFT code, with a search for lower electronic states, 5 runs (64 to 128 atoms): 22 to 89 s each on 16 vCPUs (AMD EPYC, Intel Xeon).", "RPBE single point on a slab in our DFT code, with a search for lower electronic states, 5 runs (64 to 128 atoms): 19 to 90 s each on 16 vCPUs (AMD EPYC, Intel Xeon)."]}